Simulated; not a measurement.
{"formula": "CuCdAlS3", "space_group": "Cm", "property": "elastic stiffness", "method": {"name": "r²SCAN, from the stresses under strains of about 1% with the atoms relaxed, at 0 K", "program": "dft", "known_error": "In our tests of r²SCAN on semiconductors and insulators without moments, the bulk modulus was typically 6% from the measured one (167 crystals), and the shear modulus 4%, mostly too high (57)."}, "notes": ["The constants are the independent ones, in Voigt's notation, with x along a and y in the plane of a and b.", "The first three moduli are a polycrystal's, as Hill's means of Reuss's and Voigt's bounds, and they give the sound speeds and the Debye temperature. The hydrostatic bulk modulus is a single crystal's, in the limit of zero pressure. The minimum conductivity is Cahill's estimate of what vibrations alone would carry in the same solid fully disordered, at high temperature, and isn't the crystal's.", "An elastically stable crystal can still have unstable vibrations.", "The remaining notes are on the crystal's structure and ground state.", "r²SCAN puts Cu's and Ag's filled d levels too high, so such a compound's gap is typically 0.6 to 1.1 eV too narrow, and can close."], "structure": {"cell": {"a": 12.811, "b": 3.834, "c": 5.531, "beta": 115.36}, "sites": [["Cu", "2a", 0, 0, 0], ["Cd", "2a", 0.331, 0, 0.3161], ["Al", "2a", 0.6573, 0, 0.632], ["S", "2a", 0.1497, 0, 0.8632], ["S", "2a", 0.5083, 0, 0.2315], ["S", "2a", 0.8283, 0, 0.6111]], "relaxed_in": "r²SCAN", "starting_structure": "a calculated one, made by putting other elements into a structure from the Materials Project or the Crystallography Open Database and relaxing it with the learned potential PET-OMat"}, "values": {"bulk_modulus_GPa": 75.8, "shear_modulus_GPa": 27.6, "young_modulus_GPa": 73.8, "poisson_ratio": 0.34, "elastically_stable": true, "elastic_constants_GPa": {"C11": 125, "C12": 45.1, "C13": 58.2, "C22": 122, "C23": 57.6, "C33": 114, "C44": 34.3, "C55": 31.2, "C66": 18.2, "C15": -3.4, "C25": -8.9, "C35": 13.9, "C46": -7.3}, "density_g_per_cm3": 4.05, "hydrostatic_bulk_modulus_GPa": 75.8, "bulk_modulus_bounds_GPa": [75.8, 75.8], "shear_modulus_bounds_GPa": [25.1, 30.1], "universal_anisotropy_index": 0.99, "bulk_over_shear_modulus": 2.75, "young_moduli_along_x_y_z_GPa": [90.2, 83.4, 63.2], "linear_compressibilities_along_x_y_z_per_TPa": [4.37, 4.54, 4.27], "longitudinal_sound_speed_km_per_s": 5.28, "transverse_sound_speed_km_per_s": 2.61, "mean_sound_speed_km_per_s": 2.93, "debye_temperature_K": 319, "minimum_lattice_thermal_conductivity_W_per_m_K": 0.78}, "ground_state": {"method": "r²SCAN", "program": "dft", "energy_above_hull_meV_per_atom": 28, "magnetic_order": "none"}, "run_times": {"this_property": ["r²SCAN relaxation in a fixed cell for the elastic constants, 5 runs (6 atoms, 144 k-points): from 14 s (3 steps) to 25 s (5 steps) on 4 vCPUs (AMD EPYC), summing to 1.9 min.", "r²SCAN relaxation in a fixed cell for the elastic constants, 4 runs (6 atoms, 144 k-points): from 9 s to 17 s (both of those: 5 steps) on 16 vCPUs (AMD EPYC), summing to 48 s.", "Together these used 20 vCPU-minutes."]}}